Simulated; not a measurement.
{"formula": "Ba4Ir3TaO12", "space_group": "R-3m", "property": "Mössbauer parameters", "of": {"nucleus": "193Ir"}, "method": {"name": "r²SCAN", "program": "dft", "known_error": "These runs use's own PAW data, which differ from the ground state's."}, "notes": ["Spin–orbit coupling is left out, which can move the gradients at and beside Ir and Ta. In our tests it moved some heavy elements' by next to nothing, and Bi's in Bi₂Se₃ by over half."], "caution": "The crystal's structure or ground state is in some doubt; see the notes after the results.", "values": {"sites": {"Ir1": {"isomer_shift_mm_per_s": -0.88, "quadrupole_splitting_mm_per_s": 6.11, "Vzz_1e21_V_per_m2": 39.6, "asymmetry": 0, "Vzz_axis": "along c"}, "Ir2": {"isomer_shift_mm_per_s": -1.46, "quadrupole_splitting_mm_per_s": 3.94, "Vzz_1e21_V_per_m2": 25.6, "asymmetry": 0, "Vzz_axis": "along c"}}, "mean_isomer_shift_mm_per_s": -1.26}, "structure": {"cell": {"a": 5.784, "c": 28.613}, "sites": [["Ba", "6c", 0, 0, 0.2145], ["Ba", "6c", 0, 0, 0.3706], ["Ir", "3a", 0, 0, 0], ["Ir", "6c", 0, 0, 0.0877], ["Ta", "3b", 0, 0, 0.5], ["O", "18h", 0.1598, 0.8402, 0.9563], ["O", "18h", 0.1632, 0.8368, 0.5394]], "relaxed_in": "r²SCAN", "starting_structure": "a guess, made by putting other elements into another crystal's structure, and relaxing or resizing it with learned potentials"}, "ground_state": {"method": "r²SCAN", "program": "dft", "energy_above_hull_meV_per_atom": 0, "magnetic_order": "none"}, "notes_on_the_results": {"notes": ["The parameters are for atoms at rest. Velocities are for the γ ray of 73 keV. The splitting has the sign of eQVzz, for the ground level's tabulated quadrupole moment Q of +751 mb (Stone, IAEA, INDC(NDS)-0833, 2021). A site's number counts its element's sites in the structure's order.", "By Löwdin's projections in the DFT code, Ir1's d orbitals hold 7.11 electrons, and dxy + dx²−y² − (dxz + dyz)/2 − dz² is +0.59, with z along the axis of Vzz; Ir2's d orbitals hold 7.16 electrons, and dxy + dx²−y² − (dxz + dyz)/2 − dz² is +0.31, with z along the axis of Vzz. These counts move charge from anions to cations, so they compare only between sites with like neighbours, and to about 0.03 electron. A positive imbalance makes Vzz more positive, but uneven p orbitals, which aren't counted, often outweigh it.", "The isomer shift is against Ir metal, from the density at the nucleus by a straight line that is fitted to the measured shifts of 7 sites. So few sites make the known error itself unsure, and five of them are complex ions, which we calculated in salts of our own choice.", "The remaining notes are on the crystal's structure and ground state.", "In r²SCAN, a gap as narrow as this crystal's is often half the real one, or less."]}, "run_times": {"this_property": ["r²SCAN single point with electric field gradients (20 atoms, 196 k-points): 18 s on 4 vCPUs (Intel Xeon).", "r²SCAN single point (20 atoms, 196 k-points): 24 s on 4 vCPUs (AMD EPYC).", "Together these used 2.8 vCPU-minutes."]}}